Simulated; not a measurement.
{"formula": "TaWS4", "space_group": "Cmm2", "property": "optical response and colour of a metal", "method": {"name": "r²SCAN+rVV10", "program": "dft", "known_error": "In our tests on 21 metals, its reflectance near 633 nm missed the measured one by 4 percentage points in the median, but by 19 to 28 in copper, TiN and AuAl₂, and in an earlier test by 38 in VN."}, "notes": ["The spectrum is that of independent particles, without local fields or spin–orbit coupling. The free electrons' damping isn't calculated, but taken as 0.1 eV. The transitions between bands are smeared by 0.1 eV, and their lifetimes, which would smooth peaks and dips, are left out.", "A reflectance is a flat surface's at normal incidence, and the colour is that of its mirror reflection in daylight. They and ε are means over polarisations. The film is free-standing and has that mean ε, and the sunlight is AM1.5G. The sphere is far smaller than the wavelength, and a value for a range is a mean over photon energy.", "Local fields would change ε most for light polarised perpendicular to its layers.", "The lowest plasmon is taken as the first energy at which ε₁ rises through zero with an ε₂ under 2, or under 5 if that zero is sharp. The strongest peak of energy loss can lie far higher."], "structure": {"cell": {"a": 3.26, "b": 12.374, "c": 5.64}, "sites": [["Ta", "2a", 0, 0, 0], ["W", "2b", 0, 0.5, 0.4926], ["S", "4e", 0, 0.1237, 0.6577], ["S", "4e", 0, 0.374, 0.1657]], "relaxed_in": "r²SCAN+rVV10", "starting_structure": "a calculated one from the Open Quantum Materials Database"}, "values": {"unscreened_plasma_energy_of_free_electrons_eV": 2.15, "least_unscreened_plasma_energy_over_polarisations_eV": 0.66, "polarisation_of_plasmon_and_onset": "along c", "lowest_plasmon_eV": 1.01, "interband_onset_eV": null, "width_of_clear_window_above_plasmon_eV": 1.24, "reflectance_percent": {"450 nm": 34, "550 nm": 30, "633 nm": 26, "650 nm": 25}, "permittivity_at_633_nm": {"ε1": 9.6, "ε2": 0.44}, "interband_ε2": {"0.5 eV": 26, "0.75 eV": 10, "1 eV": 3.5, "1.25 eV": 0.93, "1.5 eV": 0.55, "2 eV": 0.41, "3 eV": 8.1, "5 eV": 9.2}, "colour_CIELAB": {"L*": 62, "a*": -3, "b*": -6, "C*": 7}, "sunlight_absorbed_by_an_opaque_piece_percent": 70, "daylight_through_a_10_nm_film_percent": 66, "width_of_hyperbolic_range_eV": 0.41, "absorption_of_a_small_sphere_in_water_um2_per_um3": {"400 to 700 nm": 2.9, "700 to 1350 nm": 5.7}, "mean_interband_ε2_from_800_to_2500_nm": 6.4}, "ground_state": {"method": "r²SCAN+rVV10", "program": "dft", "energy_above_hull_meV_per_atom": 17, "magnetic_order": "none"}, "notes_on_the_results": {"notes": ["The free electrons' plasma energy is 2.15 eV (2.2 along a, 0.7 along b and 2.9 along c). The plasmon is given for light polarised along c, where the crystal conducts best. With the transitions between bands, the lowest plasmon lies at 1.01 eV, where that polarisation's ε₁ rises through zero and ε₂, with the free electrons' part, is 1.4. By axis, the lowest plasmons are: 1.09 eV (a zero at 0.28 eV is too damped) along a, none under 8 eV (a zero at 0.14 eV is too damped) along b and 1.01 eV along c.", "Up to 8 eV, the mean ε₂ of the transitions between bands has local peaks of 25 at 0.5 eV, 11 at 3.3 eV and 11 at 5.9 eV. For light polarised along c, the ε₂ of the transitions between bands is already over 1 at 0.3 eV, the lowest energy that is looked at, so no onset is given. But it falls under 1 higher up. Counting only energies below 5 eV, it stays there longest from 0.94 eV, and that stretch ends at 2.24 eV. It stays under 1 from the plasmon up to 2.24 eV, which is a clear window of 1.24 eV.", "At 633 nm, depending on the polarisation, it reflects 30% along a, 20% along b and 28% along c, a contrast of 10 points.", "Between 0.5 and 5 eV, a small sphere of it in water absorbs with its most prominent peak at 0.99 eV, where its cross-section for each volume is 23 μm² per μm³ and ε is −3.2 + 2.3i for the polarisation that absorbs most. The sphere's plasmon needs ε₁ near −3.5 and a small ε₂.", "From 0.3 eV, the lowest energy that is looked at, to 0.71 eV the crystal is hyperbolic: ε₁ is negative for one polarisation and positive for another, and in both larger in size than ε₂. The loss matters least at 0.30 eV, where ε is 7.5 + 30i along a, 11 + 1.5i along b and −63 + 30i along c. Its upper end is set by the positive ε₁, and just beyond it ε is 15 + 16i along b."]}, "run_times": {"this_property": ["r²SCAN+rVV10 single point with independent-particle optics (6 atoms, 600 k-points, 300-point k-mesh for the optics, 70 bands, k·p interpolation between the k-points): 76 s on 4 vCPUs (Intel Xeon)."]}}